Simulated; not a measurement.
{"material": "A free film of polar orthorhombic (Pca2₁) ZrO2 with (101) faces, 8 layers of cations thick, at its crystal's own lattice, with 1 × (Cl⁻ added on the polarisation's positive face and H⁺ added on its negative one) in the cell", "series": ["A free film of polar orthorhombic (Pca2₁) ZrO2 with (101) faces, 8 layers of cations thick, at its crystal's own lattice. What changes is what cancels the polarisation's bound charge.", "A free film of a compound in the phase polar orthorhombic (Pca2₁) with (101) faces, 8 layers of cations thick, at its crystal's own lattice, with 1 × (Cl⁻ added on the polarisation's positive face and H⁺ added on its negative one) in the cell. What changes is the compound."], "method": "Plane-wave PAW DFT in VASP 6.6.1, with static nuclei and a 600 eV cutoff, on a neutral periodic film of Zr16O32HCl with 14 Å of vacuum and a dipole correction. It was cut from the crystal's r²SCAN+rVV10 structure (indexed on a cell of 5.273, 5.062 and 5.085 Å at 90.0°, 90.0° and 90.0°), with a face of 5.062 × 7.325 Å at 90.0°. Energies are on a 2×1 k-mesh that is shifted off Γ. Levels are on a 2×2 one with Γ, which can miss a band's edge, and so are HSE06's energies, as differences from r²SCAN+rVV10's. One-shot HSE06 is HSE06's energy and levels on r²SCAN+rVV10's orbitals, without self-consistency. There is no vibrational energy, substrate or electrode. The learned potential PET-MAD, with an electrostatic term of ours, relaxed 738 arrangements of a face on 1 cut of the crystal, with the inside held, and then 48 whole films. With its steps, r²SCAN+rVV10 relaxed 3 structures, and this is the lowest that keeps the phase. The others ended +0.00 and +0.12 eV from it. No larger cell was searched, and no other phase unless the film fell into it. Every atom was free, with no symmetry. The other functionals' values are single points on that structure and on its crystal's. By our own marks, a film keeps its phase if at most a twentieth of its middle layers' bonds break, as few are new, and as vectors they lie within 0.35 Å of the crystal's on average. A bond that moves by over 1.2 Å counts as broken.", "known_errors": ["We have no measured energy for this sort of ending.", "The crystals' ionisation energies in HSE06, one-shot or self-consistent, against 9 from photoemission on oxides and GaN: 7% off on average (our mark is 10%), and 3 are too large in size; the changes between them are 71% off (mark 50%), and 24 of 27 go the right way. This missed our marks.", "A search with twice the effort, from another seed, found a lower form, by over 0.02 J/m², in 3 of 34 films with an ending or moved ions that keep their phase. The largest gain was 0.09 J/m², or 8% of their mean surface energy.", "The records give the forms so found, but a film with no such start may have missed as much.", "With hydrogen on the faces, the levels depend on which of several nearly tied arrangements is lowest. In 33 of our first 94 watered films with several forms, those within 0.1 eV of each other differed by over 0.5 eV in the vacuum's step, and by up to 1.9 eV, or 30% of an ionisation energy.", "In PBEsol, Quantum ESPRESSO's energies for each area differ from VASP's by 1.1% on average, in 82 of our bare films.", "On average over the 319 of our bare ZrO2 films that had both, one-shot HSE06 differs from self-consistent HSE06 by 0.2% in the energy for each area, +0.05 eV (+0.6%) in the ionisation energy and +0.12 eV (+2.4%) in the gap."], "doubts": ["Some of these results are doubtful; see the notes after them."], "thickness_at_the_crystal's_density_nm": 1.46, "r²SCAN+rVV10_phase": "Of the 81 bonds that its middle has as cut, it has broken 0, and it has made 0 new. As vectors they lie 0.09 Å from the crystal's. The coordination there is 6.8. So it keeps its phase.", "energies": {"about": "The film's energy over that of its crystal and the gases, for the area of its two faces, so it's their mean. The cell takes up 1 HCl, as free molecules at 0 K.", "surface_energy_J_per_m2": {"r²SCAN+rVV10": 1.306, "r²SCAN": 1.115, "PBEsol": 1.061, "LDA": 1.227, "one-shot HSE06": 1.047, "HSE06": 1.046, "spread_as_percent_of_the_main_value": 20}, "the_compound's_usual_phase": "monoclinic (P2₁/c)", "the_film's_energy_over_that_phase's_crystal_and_the_gases_meV_per_cation": {"r²SCAN+rVV10": 412.7, "r²SCAN": 372.4, "PBEsol": 359.3, "LDA": 395.1, "one-shot HSE06": 365.2, "HSE06": 365.3}, "its_own_crystal's_part_of_that_meV_per_cation": {"r²SCAN+rVV10": 34.8, "r²SCAN": 50.0, "PBEsol": 52.3, "LDA": 40.1, "one-shot HSE06": 62.4, "HSE06": 62.7}, "energy_of_the_change_from_the_bare_film_eV": {"for": "each pair of charges", "r²SCAN+rVV10": -3.874, "r²SCAN": -3.641, "PBEsol": -3.344, "LDA": -3.683, "one-shot HSE06": -3.394, "HSE06": -3.388, "methods_agree_on_the_sign": "yes"}}, "r²SCAN+rVV10_stress": {"about": "The film's stress beyond its crystal's, as the mean of its two faces. It's positive where a face would shrink, and x is along the cell's first axis.", "surface_stress_N_per_m": {"xx": 0.48, "yy": 3.21, "xy": -1.06}}, "r²SCAN+rVV10_polarisation": {"the_crystal's_bound_charge_by_formal_charges": "0.91 e on each face of the cell (39 μC/cm²), positive on the bottom", "opposite_charge_of_the_moved_ions_e": 1, "cations'_mean_shift_against_the_anions_along_x_y_and_the_normal_A": {"in_the_crystal": [0.0, -0.201, -0.208], "in_the_film's_middle": [-0.004, -0.214, -0.229]}, "about_that_shift": "The film's is the crystal's, plus the mean change in each middle cation's offset from the centre of the 8 anions that are its nearest in the unstrained crystal.", "that_shift_in_the_middle_along_the_crystal's_as_percent_of_it": 108}, "levels_eV": {"the_top's_vacuum_over_the_bottom's": {"r²SCAN+rVV10": -1.14, "r²SCAN": -1.15, "PBEsol": -1.08, "LDA": -1.03, "HSE06": -1.24}, "about_the_edges": "Against the vacuum beside each face. The film's own edges are its last filled and first empty levels, wherever in the film they lie. The crystal's edges are those of the bulk, placed by the mean potential at the middle layers' cations, so they leave out surface states and confinement.", "the_film's_own_edges": {"r²SCAN+rVV10": {"top": {"ionisation_energy": 6.06, "electron_affinity": 2.03}, "bottom": {"ionisation_energy": 7.21, "electron_affinity": 3.17}, "gap": 4.03}, "one-shot HSE06": {"top": {"ionisation_energy": 6.8, "electron_affinity": 1.6}, "bottom": {"ionisation_energy": 7.95, "electron_affinity": 2.74}, "gap": 5.21}, "HSE06": {"top": {"ionisation_energy": 6.67, "electron_affinity": 1.63}, "bottom": {"ionisation_energy": 7.9, "electron_affinity": 2.86}, "gap": 5.04}}, "the_crystal's_edges": {"r²SCAN+rVV10": {"top": {"ionisation_energy": 6.15, "electron_affinity": 1.77}, "bottom": {"ionisation_energy": 7.3, "electron_affinity": 2.91}, "gap": 4.38}, "one-shot HSE06": {"top": {"ionisation_energy": 6.9, "electron_affinity": 1.29}, "bottom": {"ionisation_energy": 8.04, "electron_affinity": 2.44}, "gap": 5.6}, "HSE06": {"top": {"ionisation_energy": 6.78, "electron_affinity": 1.28}, "bottom": {"ionisation_energy": 8.02, "electron_affinity": 2.52}, "gap": 5.5}}, "change_in_the_crystal's_ionisation_energy_from_the_bare_film_as_the_faces'_mean": {"r²SCAN+rVV10": -0.07, "one-shot HSE06": -0.06, "HSE06": -0.09, "methods_agree_on_the_sign": "yes"}}, "r²SCAN+rVV10_structure": {"about": "Coordinations are Hoppe's effective ones, with their weighted bond lengths. An anion's charge is Bader's, with its hydrogens'. A face's anions are those down to 1.2 Å under its outer layer of cations.", "space_group_within_0.05_A": "P1", "its_cut_leaves_two_like_faces": false, "the_crystal": {"coordination": 6.8, "bond_A": 2.148, "bader_charge_e": 2.68, "anions": ["4 O on 3 cations at 2.12 Å, -1.33 e", "4 O on 4 cations at 2.19 Å, -1.35 e"]}, "layers_of_cations_from_the_top": {"coordination": [5.0, 6.4, 6.7, 6.7, 6.8, 6.8, 6.7, 5.1], "bond_A": [2.078, 2.14, 2.147, 2.148, 2.151, 2.15, 2.163, 2.119], "bader_charge_e": [2.61, 2.67, 2.68, 2.68, 2.68, 2.68, 2.67, 2.6]}, "spacings_between_them_A": [1.636, 1.925, 1.787, 1.873, 1.768, 1.895, 1.641], "their_changes_from_the_crystal's_percent": [-10.6, 5.2, -2.3, 2.3, -3.4, 3.5, -10.3], "each_face's_anions_and_any_foreign_ones_inside": {"top": ["1 O on 2 cations at 1.98 Å, -1.25 e", "3 O on 3 cations at 2.16 Å, -1.32 e", "1 OH on 2 cations at 2.24 Å, -0.72 e"], "bottom": ["1 Cl on 1 cation at 2.44 Å, -0.71 e", "4 O on 3 cations at 2.16 Å, -1.30 e"]}, "cell_A": [[5.062, 0.0, 0.0], [0.0, 7.325, 0.0], [0.0, 0.0, 29.5]], "fractional_positions": {"H": "0.0886 0.9699 0.7630", "O": "0.8974 0.9718 0.7610; 0.5660 0.4703 0.7329; 0.0620 0.6009 0.7258; 0.4635 0.9948 0.7245; 0.0596 0.2240 0.6954; 0.4566 0.7287 0.6673; 0.9215 0.8541 0.6655; 0.5249 0.2500 0.6629; 0.9294 0.4886 0.6327; 0.5374 0.9886 0.6058; 0.0671 0.1121 0.6033; 0.4644 0.5072 0.6011; 0.0723 0.7503 0.5719; 0.4562 0.2466 0.5435; 0.9240 0.3730 0.5409; 0.5367 0.7663 0.5391; 0.9190 0.0091 0.5091; 0.5334 0.5066 0.4819; 0.0709 0.6398 0.4811; 0.4520 0.0237 0.4771; 0.0698 0.2671 0.4475; 0.4510 0.7710 0.4185; 0.9177 0.9025 0.4172; 0.5349 0.2809 0.4152; 0.9003 0.5397 0.3927; 0.4314 0.5390 0.3574; 0.5508 0.0274 0.3556; 0.0748 0.1688 0.3537; 0.0749 0.8185 0.3271; 0.8941 0.4977 0.3061; 0.4487 0.2964 0.2947; 0.5077 0.7872 0.2893", "Zr": "0.7120 0.2158 0.7247; 0.7354 0.7423 0.7216; 0.2512 0.4792 0.6741; 0.2673 0.0002 0.6613; 0.7276 0.7298 0.6063; 0.7307 0.2650 0.5985; 0.2609 0.9892 0.5450; 0.2652 0.5223 0.5387; 0.7256 0.2466 0.4827; 0.7266 0.7827 0.4740; 0.2561 0.5087 0.4243; 0.2630 0.0406 0.4125; 0.7327 0.7605 0.3574; 0.7282 0.3085 0.3510; 0.2904 0.0291 0.2996; 0.2678 0.5584 0.2975", "Cl": "0.9826 0.0791 0.2370"}}, "notes_on_the_results": {"doubts": ["The bare film that its change counts from is only metastable, 0.24 J/m² over one that has left the phase, in r²SCAN+rVV10."]}, "run_times": ["a crystal's r²SCAN+rVV10 relaxation in VASP, with steps from PET-MAD, 2 runs (12 atoms): 274 to 1,361 s each on 16 vCPUs (AMD EPYC).", "a search of the faces with the learned potential PET-MAD, 5 runs (48 to 50 atoms): 233 to 697 s each on 16 vCPUs (AMD EPYC, Intel Xeon).", "a film's r²SCAN+rVV10 relaxation in VASP, with steps from PET-MAD, 12 runs (48 to 50 atoms): 327 to 2,246 s each on 16 vCPUs (AMD EPYC, Intel Xeon).", "relaxations with the learned potential PET-MAD, 5 runs (48 to 50 atoms): 28 to 98 s each on 8 vCPUs (Intel Xeon).", "a film's single points in VASP, in r²SCAN+rVV10, r²SCAN, PBEsol and the LDA, with Bader's charges by critic2, 2 runs (48 to 50 atoms): 704 to 730 s each on 16 vCPUs (AMD EPYC).", "a film's one-shot HSE06 single point in VASP, after one in r²SCAN+rVV10, 2 runs (48 to 50 atoms): 880 to 952 s each on 16 vCPUs (AMD EPYC).", "a film's HSE06 single point in VASP, after one in r²SCAN+rVV10, 2 runs (48 to 50 atoms): 4,817 to 5,772 s each on 32 vCPUs (Intel Xeon).", "a crystal's single points in VASP, in r²SCAN+rVV10, r²SCAN, PBEsol and the LDA, with Bader's charges by critic2 (12 atoms): 180 s on 8 vCPUs (AMD EPYC).", "a crystal's one-shot HSE06 single point in VASP, after one in r²SCAN+rVV10, 3 runs (12 atoms): 143 to 197 s each on 8 vCPUs (AMD EPYC, Intel Xeon).", "a crystal's HSE06 single point in VASP, after one in r²SCAN+rVV10, 3 runs (12 atoms): 1,148 to 1,358 s each on 32 vCPUs (AMD EPYC).", "a crystal's single points in VASP, in r²SCAN+rVV10, r²SCAN, PBEsol and the LDA, with Bader's charges by critic2, 2 runs (12 atoms): 179 to 240 s each on 16 vCPUs (AMD EPYC).", "a molecule's r²SCAN+rVV10 relaxation in VASP, and its single points in the other functionals (2 atoms): 239 s on 16 vCPUs (AMD EPYC)."]}